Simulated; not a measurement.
{"formula": "Cs2NaEuF6", "space_group": "Fm-3m", "property": "Mössbauer parameters", "of": {"nucleus": "151Eu"}, "method": {"name": "r²SCAN", "program": "dft", "known_error": "In our tests its isomer shifts missed 26 measured ones by 1.3 mm/s on average, of a range of 14."}, "notes": ["The parameters are for atoms at rest. Velocities are for the γ ray of 21.54 keV. The coupling is eQVzz, for the ground level's tabulated quadrupole moment Q of +903 mb (Stone, IAEA, INDC(NDS)-0833, 2021).", "The isomer shift is against EuF₃, from the density at the nucleus by a straight line that is fitted to the measured shifts of 26 sites. It spreads the shifts of Eu(II) about half as widely again as they are measured. For Eu(III) it has held only in oxides and a fluoride. Beside Cl and Br, r²SCAN left that ion partly divalent, and its shift 4 mm/s too low. We haven't compared this nucleus's calculated couplings with measured ones.", "Spin–orbit coupling is left out, which can move the gradients at and beside Eu. In our tests it moved some heavy elements' by next to nothing, and Bi's in Bi₂Se₃ by over half.", "The gradients are those of the magnetic state, whose order, uneven filling of the orbitals or slight distortion can give a site a gradient or an asymmetry that the structure's symmetry forbids.", "The remaining notes are on the crystal's structure and ground state.", "r²SCAN puts Eu's filled 4f levels too high, which narrows the gap of a compound of divalent Eu or closes it, and its volume can be 5% too small. It also binds trivalent Eu too weakly, by about 0.6 eV for each Eu atom beyond its usual error, in our test against measurement.", "Beside the open 4f shell of trivalent Ce, Eu or Yb, the gap in r²SCAN usually opens at the 4f levels, and was 4 to 8 times too narrow in our tests on five oxides.", "r²SCAN can choose the wrong magnetic order, or give one to a crystal that really has none."], "caution": "The crystal's structure or ground state is in some doubt; see the notes after the results.", "structure": {"cell": {"a": 9.102}, "sites": [["Cs", "8c", 0.25, 0.25, 0.25], ["Na", "4a", 0, 0, 0], ["Eu", "4b", 0.5, 0.5, 0.5], ["F", "24e", 0.2552, 0, 0]], "relaxed_in": "r²SCAN", "starting_structure": "a calculated one from the Alexandria database"}, "values": {"sites": {"Eu": {"isomer_shift_mm_per_s": 2.5, "quadrupole_coupling_mm_per_s": null}}}, "ground_state": {"method": "r²SCAN", "program": "dft", "energy_above_hull_meV_per_atom": 0, "magnetic_order": "ferromagnetic", "kind_of_order_is_decided_in_this_method": false}, "notes_on_the_results": {"notes": ["At Eu the calculation gives a quadrupole coupling eQVzz of +2.07 mm/s, from Vzz = +1.65 along ⟨111⟩ and η = 0, with Vzz in 10²¹ V/m².", "No quadrupole coupling is given as a value, since the f shell isn't half full, and this calculation can't be relied on for which of its orbitals are filled.", "No hyperfine field is given, since in our tests at Eu and Gd its contact part was 3 to 8 times the whole measured field.", "The structure's symmetry would allow no gradient at Eu, but the calculated crystal lies slightly off that symmetry, by too little to be shown.", "The remaining notes are on the crystal's structure and ground state.", "Its Eu has a moment of about 6 μB, which marks it as trivalent, or nearly so. The real trivalent ion has no moment in its ground state, since its orbital moment, which is left out here, cancels its spin. r²SCAN also puts its one empty majority-spin 4f level at or just above the Fermi level, which closes any real gap or makes it far too narrow.", "The magnetic order is undecided, since the lowest states are too close to rank with confidence.", "A distortion to a lower symmetry strains the crystal by up to 0.5% and shifts atoms by up to 0.02 Å, which is averaged out in the structure that is given."]}, "run_times": {"this_property": ["r²SCAN single point with electric field gradients (10 atoms, 6×6×6 k-mesh, spin-polarised): 25 s on 4 vCPUs (AMD EPYC)."]}}